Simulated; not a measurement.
{"formula": "FeTa3(PO4)6", "space_group": "R3", "property": "dielectric response", "method": {"name": "r²SCAN+U (U = 2.5 eV on Fe) finite displacements for the vibrations and the Born charges, by forces and Berry phases, and HSE06 perturbation theory for the electronic permittivity, at 0 K, in its magnetic order", "program": "dft", "known_error": "In our tests of this method on magnetic insulators in which HSE06 gave a value, most of them with a U, the electronic permittivity was typically 5% from the measured one (12 crystals, whose mean errors reached 10%), and the static one typically 7% (15, many measured at room temperature, whose mean errors reached 21%)."}, "notes": ["Perturbation theory here doesn't take r²SCAN with spin, so the electronic permittivity is HSE06's, on the same structure.", "The indices and the reflectance, at normal incidence, hold well below the gap and above the vibrations, and the polarisability is by Clausius and Mossotti's relation. A single permittivity is a mean over directions, and the single index and the reflectance follow from the mean electronic permittivity. The principal indices are listed lowest first, and the birefringence is their spread.", "Tensors have x along a and y in the plane of a and b, and a Born tensor is that of the atom at its site's listed position, with a row for each direction of the field. An element's sites are numbered in the structure's order.", "The listed frequencies are harmonic, at Γ and transverse, with each degenerate set given once. Stability away from Γ wasn't calculated.", "The static permittivity is for a cell that keeps its shape, so it leaves out any part from a piezoelectric strain.", "The values leave out spin–orbit coupling.", "The remaining notes are on the crystal's structure and ground state.", "In our tests on oxides, the gap in r²SCAN with a U missed measured ones by 0.5 eV on average, and was about as often too wide as too narrow.", "r²SCAN+U can choose the wrong magnetic order, or give one to a crystal that really has none."], "caution": "The crystal's structure or ground state is in some doubt; see the notes after the results.", "values": {"static_permittivity": 9.61, "electronic_permittivity": 2.97, "ionic_permittivity": 6.64, "refractive_index": 1.72, "principal_refractive_indices": [1.706, 1.733, 1.733], "birefringence": 0.027, "reflectance_below_the_gap": 0.071, "electronic_polarisability_Å3_per_formula_unit": 45.4, "static_permittivity_tensor": [[9.73, 0, 0], [0, 9.73, 0], [0, 0, 9.39]], "electronic_permittivity_tensor": [[3.0, 0, 0], [0, 3.0, 0], [0, 0, 2.91]], "born_charges_e": [{"site": "Fe", "mean": 4.25, "tensor": [[4.3, -0.26, 0], [0.26, 4.3, 0], [0, 0, 4.15]]}, {"site": "Ta1", "mean": 6.91, "tensor": [[7.03, -0.09, 0], [0.09, 7.03, 0], [0, 0, 6.69]]}, {"site": "Ta2", "mean": 6.89, "tensor": [[6.97, -0.06, 0], [0.06, 6.97, 0], [0, 0, 6.74]]}, {"site": "Ta3", "mean": 6.89, "tensor": [[6.88, -0.5, 0], [0.5, 6.88, 0], [0, 0, 6.9]]}, {"site": "P1", "mean": 4.67, "tensor": [[4.74, 0.04, 0.76], [-0.43, 4.94, -0.03], [1.29, 0.65, 4.31]]}, {"site": "P2", "mean": 4.65, "tensor": [[4.31, 0, 0.36], [-0.5, 5.19, 0.27], [0.91, 0.93, 4.47]]}, {"site": "O1", "mean": -2.22, "tensor": [[-1.5, 0.7, -0.82], [0.87, -2.54, 1.48], [-0.91, 1.2, -2.64]]}, {"site": "O2", "mean": -2.4, "tensor": [[-2.39, 1.73, -0.9], [1.49, -3.02, 1.12], [-0.91, 1.39, -1.77]]}, {"site": "O3", "mean": -2.4, "tensor": [[-1.52, 1.12, 0.52], [1.07, -3.87, -1.29], [0.76, -1.68, -1.8]]}, {"site": "O4", "mean": -1.84, "tensor": [[-1.5, 0.4, 0.44], [0.53, -1.88, -0.87], [0.4, -0.8, -2.15]]}, {"site": "O5", "mean": -2.39, "tensor": [[-1.53, -1.08, -0.61], [-1.07, -3.83, -1.3], [-0.79, -1.55, -1.8]]}, {"site": "O6", "mean": -1.96, "tensor": [[-3.18, 0.22, -0.78], [0.4, -1.22, 0.09], [-1.12, -0.01, -1.48]]}, {"site": "O7", "mean": -2.22, "tensor": [[-1.58, -0.84, -0.9], [-0.78, -2.44, -1.6], [-0.61, -1.34, -2.63]]}, {"site": "O8", "mean": -2.21, "tensor": [[-2.86, 0.02, -1.6], [0.13, -1.1, 0.14], [-1.61, 0.1, -2.68]]}], "infrared_active_frequencies_cm-1": [52, 83, 110, 112, 122, 132, 132, 146, 147, 158, 170, 173, 182, 205, 213, 219, 234, 238, 253, 263, 265, 272, 288, 303, 305, 308, 320, 327, 358, 376, 378, 408, 415, 418, 435, 438, 439, 454, 542, 552, 563, 566, 574, 589, 590, 594, 632, 633, 652, 658, 935, 945, 950, 960, 969, 976, 1065, 1067, 1077, 1126, 1152, 1166, 1167, 1218, 1224, 1299], "permittivity_that_each_adds": [0.0, 0.01, 0.0, 0.0, 0.01, 0.02, 0.03, 0.09, 0.0, 0.12, 0.12, 0.04, 0.01, 0.03, 0.0, 0.59, 0.28, 0.05, 0.05, 0.63, 0.6, 0.04, 0.09, 0.0, 0.0, 1.6, 0.14, 0.53, 0.01, 0.08, 0.0, 0.01, 0.0, 0.0, 0.0, 0.0, 0.0, 0.01, 0.01, 0.0, 0.01, 0.0, 0.01, 0.0, 0.0, 0.0, 0.0, 0.05, 0.01, 0.0, 0.49, 0.29, 0.21, 0.0, 0.06, 0.01, 0.01, 0.04, 0.03, 0.0, 0.0, 0.11, 0.05, 0.0, 0.01, 0.0], "other_optical_frequencies_cm-1": [], "highest_polar_longitudinal_frequency_cm-1": 1304}, "structure": {"cell": {"a": 8.631, "c": 22.273}, "sites": [["Fe", "3a", 0, 0, 0.001], ["Ta", "3a", 0, 0, 0.2174], ["Ta", "3a", 0, 0, 0.5004], ["Ta", "3a", 0, 0, 0.7157], ["P", "9b", 0.0029, 0.2803, 0.1065], ["P", "9b", 0.0039, 0.717, 0.6092], ["O", "9b", 0.0119, 0.8229, 0.5525], ["O", "9b", 0.0169, 0.824, 0.2669], ["O", "9b", 0.0473, 0.2086, 0.7636], ["O", "9b", 0.0537, 0.21, 0.0534], ["O", "9b", 0.1512, 0.4749, 0.1185], ["O", "9b", 0.1756, 0.7179, 0.6171], ["O", "9b", 0.1614, 0.4717, 0.8309], ["O", "9b", 0.1753, 0.711, 0.3296]], "relaxed_in": "r²SCAN+U (U = 2.5 eV on Fe)", "starting_structure": "a guess, made by putting other elements into another crystal's structure, and relaxing or resizing it with learned potentials"}, "ground_state": {"method": "r²SCAN+U", "program": "dft", "energy_above_hull_meV_per_atom": 0, "magnetic_order": "ferromagnetic", "kind_of_order_is_decided_in_this_method": false}, "notes_on_the_results": {"notes": ["Of the 6.64 that the ions add to the mean permittivity, 1.60 comes from the vibration at 308 cm⁻¹ (kinetic energy 81% O), 0.63 from that at 263 cm⁻¹ (70% O and 17% Ta) and 0.60 from that at 265 cm⁻¹ (84% O and 10% Ta). The lowest vibration that adds 0.1 or more is at 158 cm⁻¹ (67% O, 21% P and 10% Ta), and adds 0.12. The polar vibrations' mean frequency, weighted by what each adds and taken over inverse squares, is 287 cm⁻¹. That leaves out those under 146 cm⁻¹, which together add only 0.08.", "The lowest optical vibration's kinetic energy is 85% O, and the highest one's 64% O and 36% P.", "For comparison, the crystal was relaxed again and calculated wholly in PBEsol, with a U of 3.5 eV on Fe. Its volume there is 1.0% larger. Its gap on the k-mesh is then 2.69 eV. That gives a mean electronic permittivity of 3.42 and a static one of 10.5, with the lowest vibration at 53 cm⁻¹. That relaxation, and any run in PBEsol with phonons or Berry phases, count in this record's times, but not in its values.", "The remaining notes are on the crystal's structure and ground state.", "The magnetic order is undecided, since the lowest states are too close to rank with confidence. The spins lie 8.6 Å or more apart and hardly couple, so they would be paramagnetic at all but the lowest temperatures."]}, "run_times": {"this_property": ["r²SCAN+U finite-difference Γ-point phonons with their ground state (34 atoms, 25 k-points, spin-polarised): 25 min on 16 vCPUs (Intel Xeon).", "r²SCAN+U single point with Berry-phase polarisation, 69 runs (34 atoms, 3×3×3 k-mesh, spin-polarised): 15 s to 2.5 min each on 16 vCPUs, summing to 45 min.", "HSE06 single point (34 atoms, 9 k-points, spin-polarised): 1.7 min on 16 vCPUs (Intel Xeon).", "HSE06 DFPT permittivity and Born charges with their ground state (34 atoms, 9 k-points, further k-points of its own for the field's response, spin-polarised): 6.2 min on 32 vCPUs (Intel Xeon).", "PBEsol+U single point (34 atoms, 25 k-points, spin-polarised): 33 s on 4 vCPUs (Intel Xeon).", "PBEsol+U single point (34 atoms, 98 k-points, spin-polarised): 65 s on 16 vCPUs (Intel Xeon).", "PBEsol+U relaxation (34 atoms, 25 k-points, spin-polarised, 6 steps): 38 s on 16 vCPUs (Intel Xeon).", "PBEsol+U single point with band energies, 2 runs (34 atoms, 98 k-points, spin-polarised): 71 s (bands at 44 k-points) and 1.8 min (bands at 50 k-points) on 16 vCPUs (Intel Xeon).", "PBEsol+U DFPT Γ-point phonons, permittivity and Born charges with their ground state (34 atoms, 50 k-points, further k-points of its own for the field's response, spin-polarised): 8.5 min on 16 vCPUs (Intel Xeon).", "Together these used 26 vCPU-hours."]}}